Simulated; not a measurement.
{"formula": "Sr2LaIr", "space_group": "P3m1", "property": "Bader charges", "method": {"name": "r²SCAN, with Bader's analysis of the density", "program": "our DFT code", "known_error": "In our tests on over 100 crystals, our DFT code's and VASP's mean charges of an element differed by 0.01 e in the median, and by about 0.3 e at most, in perchlorates, where our DFT code's match a calculation with all the electrons."}, "notes": ["Sites are numbered by element in the order of the structure's list, and are given only where an element's atoms differ by 0.05 e or more.", "A Bader charge is not an oxidation state: in a salt it's usually smaller, and in an alloy it also counts how the atoms share the space.", "Our own script averages the atoms' charges, and gives any maximum of the density on a bond between two like atoms of a non-metal or metalloid to those atoms.", "Electrons between the atoms, as in an electride, count as an atom's unless the density has a maximum there.", "The values leave out spin–orbit coupling."], "caution": "The crystal's structure or ground state is in some doubt; see the notes after the results.", "structure": {"cell": {"a": 4.295, "c": 10.273}, "sites": [["Sr", "1a", 0, 0, 0], ["Sr", "1b", "1/3", "2/3", 0.3588], ["La", "1c", "2/3", "1/3", 0.6592], ["Ir", "1a", 0, 0, 0.535]], "relaxed_in": "r²SCAN", "starting_structure": "a calculated one from the Alexandria database"}, "values": {"mean_charges_e": {"Sr": 0.6, "La": 0.85, "Ir": -2.05}, "charges_of_unlike_sites_e": {"Sr1": 0.08, "Sr2": 1.12}, "mean_basin_volumes_Å3": {"Sr": 42.6, "La": 37.5, "Ir": 41.5}}, "ground_state": {"method": "r²SCAN", "program": "our DFT code", "energy_above_hull_meV_per_atom": 51, "magnetic_order": "none"}, "notes_on_the_results": {"notes": ["The remaining notes are on the crystal's structure and ground state.", "No moments are counted, by the atomic spheres and the net moment, but the run that gives the ground state's energy is spin-polarised, which the real crystal may not be. Its spin density's absolute value adds up to 0.23 μB per atom. Other results here may be for a state without spin."]}, "run_times": {"this_property": ["Our DFT code, r²SCAN single point with Bader charges (4 atoms, 1,701 k-points, spin-polarised): 5.0 min on 16 vCPUs (Intel Xeon)."]}}